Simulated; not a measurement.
{"formula": "NaGd2F7", "space_group": "R-3m", "property": "band gap", "method": {"name": "HSE06, without phonons or spin–orbit coupling", "program": "dft", "known_error": "In our tests on 19 halides to which it gave over 6 eV, HSE06 was 2 eV narrower than the measured gap on average."}, "notes": ["HSE06 with spin–orbit coupling isn't set up here for magnets.", "Coordinates of k are in the reciprocal axes of the conventional cell.", "The remaining notes are on the crystal's structure and ground state.", "r²SCAN can choose the wrong magnetic order, or give one to a crystal that really has none."], "caution": "The crystal's structure or ground state is in some doubt; see the notes after the results.", "values": {"band_gap_eV": 8.9, "gap_type": "direct", "valence_top_at": "Γ", "conduction_bottom_at": "Γ", "least_direct_gap_eV": 8.9, "band_gap_with_spin_orbit_eV": null}, "structure": {"cell": {"a": 3.993, "c": 31.982}, "sites": [["Na", "3a", 0, 0, 0], ["Gd", "6c", 0, 0, 0.4301], ["F", "3b", 0, 0, 0.5], ["F", "6c", 0, 0, 0.0794], ["F", "6c", 0, 0, 0.2217], ["F", "6c", 0, 0, 0.3624]], "relaxed_in": "r²SCAN", "starting_structure": "a calculated one, made by putting other elements into a structure from the Materials Project or the Crystallography Open Database and relaxing it with the learned potential PET-OMat"}, "ground_state": {"method": "r²SCAN", "program": "dft", "energy_above_hull_meV_per_atom": 78, "band_gap_eV": 5.97, "magnetic_order": "antiferromagnetic", "kind_of_order_is_decided_in_this_method": false}, "notes_on_the_results": {"notes": ["The valence bands are as high at a point near k = (0.29, 0.29, 0), to within 0.01 eV.", "The remaining notes are on the crystal's structure and ground state.", "The magnetic order is undecided, since the lowest states are too close to rank with confidence.", "The gap depends on the order: in r²SCAN and on the same k-points, another state, with a net moment of 14.0 μB per formula unit, has a gap that is 0.15 eV narrower."]}, "run_times": {"this_property": ["HSE06 single point with band energies (10 atoms, 49 k-points, bands at 7 k-points, spin-polarised): 31 s on 16 vCPUs (Intel Xeon Platinum 8488C)."]}}